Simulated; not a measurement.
{"formula": "UPtGe", "space_group": "Imm2", "property": "magnetic ground state among collinear orders", "method": {"name": "r²SCAN", "program": "dft", "known_error": "On compounds of Ce, Yb and the actinides in our tests, it told rightly whether a magnet has a net moment or is an antiferromagnet in 29 of 41, and gave moments to 30 of 43 that have no magnetic order."}, "notes": ["The moments are spins alone, and a site's is that within a sphere whose radius is about 0.4 of its atom's shortest bond.", "A label such as U1 counts that element's sites, in the structure's order.", "The values with spin–orbit coupling rest on a further run, with no atom moved and the spins started along c. All the others leave it out.", "A partly filled 5f shell has several states in r²SCAN, and a calculation can end in one that is up to 0.1 eV per atom above the lowest, with another gap and another ranking of the magnetic orders. In our tests, r²SCAN's volumes for metals with moments on uranium ran from 4% too small to 7% too large.", "The moments on uranium are the spins alone, without the orbital moment, which opposes the spin and is usually as large or larger. The real moments on uranium, and their order, may be quite different, and in many such metals they vanish.", "The fillings of the 5f orbitals in these states weren't compared, so some of the difference between them may not be a coupling of the spins.", "DFT can miss strong correlation in the 5f bands of uranium, so the real states at the Fermi level may be quite different.", "r²SCAN can give a metal moments that are too large, or that the real one lacks, and can choose the wrong order."], "caution": "Some of these results are doubtful; see the notes after them.", "structure": {"cell": {"a": 4.375, "b": 7.252, "c": 7.582}, "sites": [["U", "2a", 0, 0, 0], ["U", "2b", 0, 0.5, 0.0559], ["Pt", "4d", 0, 0.2144, 0.3599], ["Ge", "4d", 0, 0.2848, 0.6892]], "relaxed_in": "r²SCAN", "starting_structure": "a measured one from the Crystallography Open Database"}, "values": {"magnetic_order": "antiferromagnetic", "kind_of_order_is_decided_in_this_method": true, "net_moment_μB_per_formula_unit": 0.0, "site_moments_μB": {"U1": [2.34, -2.34], "U2": [2.26, -2.26]}, "with_spin_orbit": {"sizes_of_spin_moments_μB": {"U": 2.09}}, "without_it_on_the_same_k_points": {"sizes_of_spin_moments_μB": {"U": 2.3}}, "list_of_orders": [{"order": "the ground state's order (spins opposed in none of the U1–U2 pairs at 3.61 Å and half at 4.03 Å)", "energy_meV_per_magnetic_atom": -51}, {"order": "spins opposed in none of the U1–U2 pairs at 3.61 Å and all at 4.03 Å", "energy_meV_per_magnetic_atom": -23}, {"order": "spins opposed in half of the U1–U2 pairs at 3.61 Å and all at 4.03 Å", "energy_meV_per_magnetic_atom": -21}, {"order": "spins opposed in all of the U1–U2 pairs at 3.61 Å and all at 4.03 Å", "energy_meV_per_magnetic_atom": -9.4}, {"order": "parallel spins", "energy_meV_per_magnetic_atom": 0}]}, "measured": ["The measured magnetic order is antiferromagnetic, with the moments in a cycloid, at low temperature (quoted by Troć et al., Physical Review B, 2004).", "A real order can be non-collinear, or repeat over a longer distance than any of the few arrangements that are calculated."], "ground_state": {"method": "r²SCAN", "program": "dft", "energy_above_hull_meV_per_atom": 0}, "notes_on_the_results": {"notes": ["By their coarse meshes of k-points, the list's energies can be several meV off.", "Spins are parallel out to 3.65 Å, and opposed in half of the U1–U2 pairs at 4.02 Å and in all of the U1–U1 pairs at 4.38 Å. The spins form alternating (101) layers, 3.8 Å apart.", "This is the lowest state found from ten collinear starts. The list's distances and energies, per U, are from rougher runs with fewer k-points, on the structure relaxed from parallel spins. With the two compared states relaxed and with the full k-points, this state lies 61 meV per U below parallel spins. The list leaves out further states, from −8.8 up."]}}